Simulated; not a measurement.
{"subject": "3C-SiC with As on 3.12% of the C sites (1.5×10²¹ cm⁻³)", "series": ["Dopants on 3.12% of the C sites of 3C-SiC (1.5×10²¹ cm⁻³)", "As on C in 3C-SiC"], "host": {"name": "3C-SiC", "space_group": "F-43m", "conventional_vectors_ang": {"a": [4.357, 0.0, 0.0], "b": [0.0, 0.0, 4.357], "c": [0.0, -4.357, 0.0]}, "about": "Its lattice was relaxed beforehand in our DFT code, with r²SCAN.", "conduction_edge_at": "X", "valence_edge_at": "Γ"}, "cell": {"about": "One neutral dopant in a periodic cell with the undoped lattice, so the dopants form an ordered array, all of them substitutional, with no pairs, clusters or compensating defects. It doesn't show whether so much can be dissolved, or how much of it would be active in a real sample. In particular, one neutral dopant can't form a negative DX centre by taking another's electron.", "formula": "Si32C31As", "nearest_dopants_apart_ang": 8.7, "vectors_ang": [[8.713, 0.0, 0.0], [0.0, 8.713, 0.0], [0.0, 0.0, 8.713]]}, "structure": {"method": "r²SCAN in VASP 6.6.1 (our patched build), on a k-mesh of 3×3×3, through Γ, with our own optimiser. PBEsol first relaxed 6 starts with no symmetry in a cell of 64 atoms: the dopant on its site, with its neighbours moved out or in, with a bond broken in either of two ways, and shaken. r²SCAN then relaxed the lowest few there, each with the symmetry that it nearly had, and the best once more with no symmetry and a bond stretched. A form with less symmetry is taken only if it's lower by about 0.03 eV. In r²SCAN, a dopant whose valence differs from the replaced atom's began with a moment, and unless one is given lost it, or was lower without it. A hybrid's own relaxation, which wasn't run, might trap a carrier that this leaves free.", "site": "C site, beside 4 Si", "point_group": "-43m", "keeps_the_site's_symmetry": true, "dopant's_move_ang": 0.0, "bonds_ang": ["Si 2.192", "Si 2.192", "Si 2.192", "Si 2.192"], "the_replaced_atom's_bonds_ang": ["Si 1.887", "Si 1.887", "Si 1.887", "Si 1.887"], "atoms_near_the_dopant_ang": ["As 0.000 0.000 0.000", "Si -1.266 1.266 1.266", "Si -1.266 -1.266 -1.266", "Si 1.265 1.266 -1.266", "Si 1.265 -1.266 1.266", "C 0.002 2.221 2.221", "C -0.002 2.221 -2.221", "C -0.002 -2.221 2.221", "C 0.002 -2.221 -2.221", "C 2.221 0.002 2.221", "C 2.221 -0.002 -2.221", "C 2.221 2.221 0.002", "C 2.221 -2.221 -0.002", "C -2.221 -0.002 2.221", "C -2.221 0.002 -2.221", "C -2.221 2.221 -0.002", "C -2.221 -2.221 0.002", "Si -1.092 1.092 -3.278", "Si -1.092 3.278 -1.092", "Si -1.092 -3.278 1.092", "Si -1.092 -1.092 3.278", "Si 1.092 1.092 3.278", "Si 1.092 3.278 1.092", "Si 1.092 -3.278 -1.092", "Si 1.092 -1.092 -3.278", "Si 3.278 1.092 1.092", "Si 3.278 -1.092 -1.092", "Si -3.278 1.092 -1.092", "Si -3.278 -1.092 1.092"]}, "lattice_strain": {"method": "r²SCAN in VASP 6.6.1 (our patched build): the doped cell's stress, less the undoped cell's and corrected for the plane waves' cutoff and the forces left on its atoms, over the host's stiffness. This is the strain that would free the cell, to first order, averaged over the dopant's orientations. It includes the free carriers' own effect. The bands below are at the undoped lattice, and the gap's further change is the undoped host's under this strain, in r²SCAN.", "known_error": "Against measured lattices, for 17 dopants in Si, Ge, diamond, GaAs, GaSb and two oxides, the median error in the strain over the dopants' density was 0.25 Å³, or 9%, with every sign right, which passed our check. In those oxides, Nb's in SrTiO₃ was 1% too large, and Sn's in In₂O₃ 37% too small. It has no layered host.", "mean_linear_strain_percent": 0.748, "linear_strain_over_the_dopants'_density_ang3": 4.95, "gap's_further_change_eV": 0.015}, "bands": {"method": "Each method is a self-consistent run in VASP 6.6.1 (our patched build) on the structure above, with a Gaussian smearing of 0.08 eV and no spin–orbit coupling. Our own script unfolds its orbitals by projecting them on the host's Bloch states. A doped cell's band edge is where most of the weight of the host's edge state has gone, so the dopant's own states may lie in the gap beyond it. Where the dopant splits degenerate states, an edge or valley is the mean of those that fold onto one k-point of the cell. Changes are from the same cell with no dopant, and an edge's own shift is against the mean potential at the cores of the host's atoms beyond the dopant's neighbours. A share on an atom is that of the weight within all the atoms' spheres. Carriers count as free where over half of their orbital (or 35%, if that gives a whole number of them) lies on the host's few states nearest the edge, or nearly all on its nearest dozen, and the edge itself holds some. Two filled orbitals that share one such state evenly count as one. The plane waves reach 430 eV, with the PAW files As_GW, C_GW and Si_GW. The undoped host's Fermi surface for that many carriers comes from fine k-meshes of its primitive cell, in the same method, at 0 K, and gives the rigid bands' values. The unfolded band's shift and slope at 2 pairs of k-points then give the values with the dopant, and those with the same carriers in a uniform background in its place. Those points lie away from the array's Bragg planes, on HSE06's surface for the nearest of 0.5, 1, 2 or 3 carriers in the cell. An ordered array also slows an orbital just by mixing in the host's states that it folds nearby, as a random alloy wouldn't. So the slope is divided by that which the same mixture of up to 14 of the nearest would have in the rigid bands. The Fermi level and the edges keep the array's repulsion between those states, except among nearly level ones, whose mean is taken. The optical mass is ne²/ε₀ωp², with ωp unscreened, so a measured plasma edge lies lower by about √ε∞. It has no enhancement by phonons. None of these functionals has the carriers' dynamical screening, which narrows a real doped crystal's gap, and only the hybrid has part of their exchange. The array folds host states near the conduction edge onto each other, and the dopant's self-consistent potential mixes them. The scattering potential is the root-mean-square matrix element between those that first become nearly level, about 0.00 eV from the edge and 1.44 Å⁻¹ apart, times the cell's volume. Where a second band is nearly level at the same wavevector, the mean includes the element with it too, which may be zero by symmetry. In the Born approximation the rate of scattering between them goes as its square. It isn't a mobility, and says nothing of scattering between other states. It's left out where the dopant mixes them strongly with further levels.", "known_error": "The masses missed our check against measured plasma energies: for 10 pairs of host and dopant, HSE06's median error was 32%, and the meta-GGAs' 19 to 34%. In HSE06, Mo in In₂O₃ got no mass, and counts as a miss. P in Ge was within 1%, Sn in In₂O₃ about 10% too light, C in GaAs 45% too heavy, and Nb in SrTiO₃ 65% too light. Two labs' masses for Al in ZnO themselves differ by a factor of 1.8. The rise of the absorption edge, or of the Fermi level over the valence edge, missed our check: for 10 donors in oxides and GaN, HSE06's was always above the measured one, by a median of 0.24 eV, or 82%, and the meta-GGAs' by 0.23 to 0.29 eV. It had the right order in 39 of the 41 pairs of one lab's samples that differ by over 0.05 eV. The gap's narrowing by carriers missed our check: for Si in β-Ga₂O₃ and Zn in GaAs, HSE06 gave only about 12% of that inferred from measurements, and the meta-GGAs about 5%. In our tests on F in ZnO and Al in Si, a cutoff of 620 eV with finer grids moved the meta-GGAs' change of gap, Fermi level and mass by at most 1%. For Al in 54 atoms of Si, a finer k-mesh moved HSE06's by 3%, 1% and under 1%. The array's shape matters. For 147 dopants in two shapes of cell, scaled to one concentration, r²SCAN's change of gap differed by a median of 0.012 eV (28% of it), and for one in ten by over 0.04 eV, or more than its own size. Between two shapes of cell, for 120 donors and acceptors in r²SCAN, the dopant's effect on the Fermi level differed by a median of 0.006 eV (2% of its depth), and for one in ten by over 0.04 eV (9%). Its effect on the mass differed by under 4% of the mass for nine in ten.", "HSE06, a screened hybrid": {"k_mesh": "2×2×2, shifted off Γ", "spin": "It was run without spin.", "outcome": "Each dopant gives 1 free electron to the host's conduction band, or 1.5×10²¹ cm⁻³.", "undoped_gap_eV": 2.223, "gap_change_eV": -0.206, "conduction_edge": {"shift_eV": -0.145, "weight_kept_percent": 99, "on_the_dopant_percent": 2.4, "split_between": [{"shift_eV": -0.47, "weight_percent": 33}, {"shift_eV": 0.015, "weight_percent": 66}]}, "valence_edge": {"shift_eV": 0.061, "weight_kept_percent": 90, "on_the_dopant_percent": 7.8, "split_between": [{"shift_eV": -0.809, "weight_percent": 8}, {"shift_eV": 0.061, "weight_percent": 90}]}, "free_electrons": {"undoped_in_a_uniform_background": {"gap_change_eV": -0.052, "optical_mass_in_electron_masses": 0.357, "unscreened_plasma_energy_eV": 2.42}, "undoped_with_rigid_bands": {"optical_mass_in_electron_masses": 0.362, "unscreened_plasma_energy_eV": 2.4, "states_at_the_fermi_level_per_eV_cm3": 3.9e+21}}, "band_at_the_fermi_surface": {"slope_over_the_undoped_band's": 1.03, "at_each_pair_of_k_points": [1.03, 1.03], "with_only_the_seven_nearest_put_down_to_the_array": 1.03, "with_the_array's_own_slowing": 1.05, "weight_kept_percent": 86, "on_the_dopant_percent": 3.2, "mostly_in_its_shell": "s", "on_the_replaced_atom_when_undoped_percent": 0.9}, "scattering_potential_for_electrons_eV_ang3": 110.0, "notes": ["The dopant's effect on the Fermi level's depth is uncertain, as another method's note shows."]}, "r²SCAN, a meta-GGA": {"k_mesh": "6×6×6, shifted off Γ", "spin": "It was run without spin.", "outcome": "Each dopant gives 1 free electron to the host's conduction band, or 1.5×10²¹ cm⁻³.", "undoped_gap_eV": 1.72, "gap_change_eV": -0.157, "conduction_edge": {"shift_eV": -0.106, "weight_kept_percent": 99, "on_the_dopant_percent": 2.4, "split_between": [{"shift_eV": -0.384, "weight_percent": 33}, {"shift_eV": 0.031, "weight_percent": 66}]}, "valence_edge": {"shift_eV": 0.052, "weight_kept_percent": 91, "on_the_dopant_percent": 7.3, "split_between": [{"shift_eV": -0.794, "weight_percent": 7}, {"shift_eV": 0.052, "weight_percent": 91}]}, "free_electrons": {"undoped_in_a_uniform_background": {"gap_change_eV": -0.013, "optical_mass_in_electron_masses": 0.37, "unscreened_plasma_energy_eV": 2.37}, "undoped_with_rigid_bands": {"optical_mass_in_electron_masses": 0.371, "unscreened_plasma_energy_eV": 2.37, "states_at_the_fermi_level_per_eV_cm3": 4e+21}, "rigid_bands'_change_with_spin_orbit_coupling": {"fermi_level's_depth_eV": 0.0, "optical_mass_percent": 0}}, "band_at_the_fermi_surface": {"slope_over_the_undoped_band's": 1.01, "at_each_pair_of_k_points": [1.01, 1.01], "with_only_the_seven_nearest_put_down_to_the_array": 1.01, "with_the_array's_own_slowing": 1.02, "weight_kept_percent": 87, "on_the_dopant_percent": 3.0, "mostly_in_its_shell": "s", "on_the_replaced_atom_when_undoped_percent": 0.9}, "scattering_potential_for_electrons_eV_ang3": 91.0, "notes": ["The dopant's effect on the Fermi level's depth is uncertain. Against the uniform background it's -0.07 eV by the sampled k-points, but -0.03 eV by the two cells' own k-meshes, of a depth of 0.58 eV."]}, "TASK, a meta-GGA made for band gaps": {"k_mesh": "6×6×6, shifted off Γ", "spin": "It was run without spin.", "outcome": "Each dopant gives 1 free electron to the host's conduction band, or 1.5×10²¹ cm⁻³.", "undoped_gap_eV": 1.99, "gap_change_eV": -0.196, "conduction_edge": {"shift_eV": -0.138, "weight_kept_percent": 99, "on_the_dopant_percent": 2.4, "split_between": [{"shift_eV": -0.462, "weight_percent": 33}, {"shift_eV": 0.021, "weight_percent": 66}]}, "valence_edge": {"shift_eV": 0.058, "weight_kept_percent": 91, "on_the_dopant_percent": 7.4}, "free_electrons": {"undoped_in_a_uniform_background": {"gap_change_eV": -0.045, "optical_mass_in_electron_masses": 0.346, "unscreened_plasma_energy_eV": 2.46}, "undoped_with_rigid_bands": {"optical_mass_in_electron_masses": 0.347, "unscreened_plasma_energy_eV": 2.45, "states_at_the_fermi_level_per_eV_cm3": 3.7e+21}}, "band_at_the_fermi_surface": {"slope_over_the_undoped_band's": 1.01, "at_each_pair_of_k_points": [1.01, 1.01], "with_only_the_seven_nearest_put_down_to_the_array": 1.01, "with_the_array's_own_slowing": 1.03, "weight_kept_percent": 85, "on_the_dopant_percent": 3.0, "mostly_in_its_shell": "s", "on_the_replaced_atom_when_undoped_percent": 0.9}, "scattering_potential_for_electrons_eV_ang3": 110.0, "notes": ["The dopant's effect on the Fermi level's depth is uncertain. Against the uniform background it's -0.09 eV by the sampled k-points, but -0.04 eV by the two cells' own k-meshes, of a depth of 0.60 eV."]}, "LAK, a meta-GGA made for gaps and bonding": {"k_mesh": "6×6×6, shifted off Γ", "spin": "It was run without spin.", "outcome": "Each dopant gives 1 free electron to the host's conduction band, or 1.5×10²¹ cm⁻³.", "undoped_gap_eV": 2.134, "gap_change_eV": -0.216, "conduction_edge": {"shift_eV": -0.155, "weight_kept_percent": 99, "on_the_dopant_percent": 2.4, "split_between": [{"shift_eV": -0.491, "weight_percent": 32}, {"shift_eV": 0.009, "weight_percent": 66}]}, "valence_edge": {"shift_eV": 0.061, "weight_kept_percent": 91, "on_the_dopant_percent": 7.4, "split_between": [{"shift_eV": -0.801, "weight_percent": 7}, {"shift_eV": 0.061, "weight_percent": 91}]}, "free_electrons": {"undoped_in_a_uniform_background": {"gap_change_eV": -0.051, "optical_mass_in_electron_masses": 0.376, "unscreened_plasma_energy_eV": 2.35}, "undoped_with_rigid_bands": {"optical_mass_in_electron_masses": 0.379, "unscreened_plasma_energy_eV": 2.35, "states_at_the_fermi_level_per_eV_cm3": 4e+21}}, "band_at_the_fermi_surface": {"slope_over_the_undoped_band's": 1.02, "at_each_pair_of_k_points": [1.02, 1.02], "with_only_the_seven_nearest_put_down_to_the_array": 1.02, "with_the_array's_own_slowing": 1.04, "weight_kept_percent": 82, "on_the_dopant_percent": 3.2, "mostly_in_its_shell": "s", "on_the_replaced_atom_when_undoped_percent": 0.8}, "scattering_potential_for_electrons_eV_ang3": 110.0, "notes": ["The dopant's effect on the Fermi level's depth is uncertain. Against the uniform background it's -0.10 eV by the sampled k-points, but -0.04 eV by the two cells' own k-meshes, of a depth of 0.53 eV."]}}, "run_times": ["PBEsol relaxation of a doped cell in VASP, 6 runs (64 atoms): 141 to 250 s each on 8 vCPUs (AMD EPYC).", "r²SCAN relaxation of a doped cell in VASP (64 atoms): 536 s on 16 vCPUs (AMD EPYC).", "r²SCAN relaxation of a doped cell in VASP (64 atoms): 2,481 s on 32 vCPUs (AMD EPYC).", "r²SCAN bands of the doped cell in VASP (64 atoms): 573 s on 16 vCPUs (AMD EPYC).", "r²SCAN stress of the doped cell in VASP (64 atoms): 478 s on 8 vCPUs (AMD EPYC).", "r²SCAN stress of the undoped cell in VASP (64 atoms): 583 s on 8 vCPUs (AMD EPYC).", "r²SCAN bands of the undoped cell in VASP (64 atoms): 309 s on 32 vCPUs (AMD EPYC).", "r²SCAN bands of the undoped cell with carriers in a uniform background in VASP (64 atoms): 881 s on 16 vCPUs (Intel Xeon).", "TASK bands of the doped cell in VASP (64 atoms): 277 s on 16 vCPUs (AMD EPYC).", "TASK bands of the undoped cell in VASP (64 atoms): 179 s on 32 vCPUs (AMD EPYC).", "TASK bands of the undoped cell with carriers in a uniform background in VASP (64 atoms): 298 s on 16 vCPUs (AMD EPYC).", "LAK bands of the doped cell in VASP (64 atoms): 496 s on 16 vCPUs (AMD EPYC).", "LAK bands of the undoped cell in VASP (64 atoms): 204 s on 32 vCPUs (AMD EPYC).", "LAK bands of the undoped cell with carriers in a uniform background in VASP (64 atoms): 500 s on 16 vCPUs (AMD EPYC).", "HSE06 bands of the doped cell in VASP (64 atoms): 786 s on 32 vCPUs (AMD EPYC).", "HSE06 bands of the undoped cell in VASP (64 atoms): 603 s on 32 vCPUs (AMD EPYC).", "HSE06 bands of the undoped cell with carriers in a uniform background in VASP (64 atoms): 617 s on 32 vCPUs (AMD EPYC)."]}